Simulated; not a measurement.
{"formula": "Zr5Ru", "space_group": "P4/mmm", "property": "plasma frequency and Fermi velocity", "method": {"name": "r²SCAN", "program": "The DFT code and BoltzTraP2 26.3.1", "known_error": "In our tests on 28 metals, its plasma frequencies missed the measured ones by 13% in the median and were mostly too high, most of all in the magnets Fe and FeSn, at 1.7 and 2.6 times the measured."}, "notes": ["BoltzTraP2 interpolated the bands from 396 irreducible k-points. The sums over the Fermi surface are at 300 K, without spin–orbit coupling. The plasma frequency is Drude's, unscreened. All electrons are taken to have one mean free path λ, which isn't calculated. Correlations that make electrons heavier are left out."], "structure": {"cell": {"a": 3.266, "c": 11.952}, "sites": [["Zr", "1a", 0, 0, 0], ["Zr", "2g", 0, 0, 0.3646], ["Zr", "2h", 0.5, 0.5, 0.1856], ["Ru", "1d", 0.5, 0.5, 0.5]], "relaxed_in": "r²SCAN", "starting_structure": "a calculated one from the Alexandria database"}, "values": {"plasma_frequency_eV": 4.25, "rms_fermi_velocity_1e5_m_per_s": 3.98, "resistivity_times_mean_free_path_1e-16_ohm_m2": 11.3, "lowest_plasma_frequency_eV": 2.63, "highest_plasma_frequency_eV": 4.86, "resistivity_times_mean_free_path_along_best_axis_1e-16_ohm_m2": 8.6, "resistivity_times_mean_free_path_along_worst_axis_1e-16_ohm_m2": 31.3}, "ground_state": {"method": "r²SCAN", "program": "dft", "energy_above_hull_meV_per_atom": 45, "magnetic_order": "none"}, "notes_on_the_results": {"notes": ["The plasma frequency is 4.86 eV in the ab plane and 2.63 along c, with a root mean square of 4.25. On their own k-mesh, these sums have 0.93 states per eV and atom at the Fermi level.", "The resistivity times λ is 8.60 × 10⁻¹⁶ Ω m² in the ab plane and 31.3 along c, with a harmonic mean of 11.3."]}, "run_times": {"this_property": ["r²SCAN single point with band energies, 2 runs (6 atoms, 392 k-points): 17 s (bands at 72 k-points) and 20 s (bands at 164 k-points) on 4 vCPUs (Intel Xeon).", "r²SCAN single point with band energies, 3 runs (6 atoms, 392 k-points): from 9 s (bands at 396 k-points) to 21 s (bands at 320 k-points) on 16 vCPUs (Intel Xeon), summing to 43 s.", "BoltzTraP2, band interpolation and Boltzmann transport, 3 runs (6 atoms, 8 bands): from 5 s (72 irreducible k-points) to 6 s (396 irreducible k-points) on 4 vCPUs, summing to 16 s.", "Together these used 15 vCPU-minutes."]}}